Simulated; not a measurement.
{"formula": "Na2Ni5O10", "space_group": "P-1", "property": "Bader charges", "method": {"name": "r²SCAN+U (U = 2.4 eV on Ni), with Bader's analysis of the density", "program": "our DFT code", "known_error": "In our tests on over 100 crystals, our DFT code's and VASP's mean charges of an element differed by 0.01 e in the median, and by about 0.3 e at most, in perchlorates, where our DFT code's match a calculation with all the electrons."}, "notes": ["Sites are numbered by element in the order of the structure's list, and are given only where an element's atoms differ by 0.05 e or more.", "A Bader charge is not an oxidation state: in a salt it's usually smaller, and in an alloy it also counts how the atoms share the space.", "Our own script averages the atoms' charges, and gives any maximum of the density on a bond between two like atoms of a non-metal or metalloid to those atoms.", "The remaining notes are on the crystal's structure and ground state.", "In our tests on oxides of divalent Mn or Ni, the gap in r²SCAN with a U was mostly too narrow, by up to 1.8 eV.", "r²SCAN+U can choose the wrong magnetic order, or give one to a crystal that really has none."], "structure": {"cell": {"a": 4.857, "b": 6.48, "c": 7.018, "alpha": 113.21, "beta": 96.38, "gamma": 104.73}, "sites": [["Na", "2i", 0.3648, 0.2637, 0.7678], ["Ni", "1a", 0, 0, 0], ["Ni", "2i", 0.2007, 0.404, 0.3996], ["Ni", "2i", 0.3992, 0.7973, 0.7994], ["O", "2i", 0.0917, 0.8868, 0.7145], ["O", "2i", 0.1094, 0.4941, 0.6682], ["O", "2i", 0.312, 0.3255, 0.1409], ["O", "2i", 0.3376, 0.8947, 0.0727], ["O", "2i", 0.4957, 0.7022, 0.5312]], "relaxed_in": "r²SCAN+U (U = 2.4 eV on Ni)", "starting_structure": "a calculated one from the Materials Project"}, "values": {"mean_charges_e": {"Na": 0.9, "Ni": 1.49, "O": -0.93}, "charges_of_unlike_sites_e": {"Ni1": 1.33, "Ni2": 1.53, "Ni3": 1.53, "O1": -0.95, "O2": -0.88, "O3": -0.98, "O4": -0.92, "O5": -0.89}, "mean_basin_volumes_Å3": {"Na": 9.0, "Ni": 7.0, "O": 13.4}}, "ground_state": {"method": "r²SCAN+U", "program": "our DFT code", "energy_above_hull_meV_per_atom": 19, "magnetic_order": "antiferromagnetic"}, "run_times": {"this_property": ["Our DFT code, r²SCAN+U single point with Bader charges (34 atoms, 120 k-points, spin-polarised): 3.5 min on 16 vCPUs (Intel Xeon)."]}}